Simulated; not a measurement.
{"formula": "CsMnBr3", "space_group": "P6_3/mmc", "property": "the elastic constants, and the bulk, shear and Young's moduli", "method": {"name": "small strains, starting from the crystal as relaxed in r²SCAN", "program": "our DFT code", "run_in": "r²SCAN", "as_run": ["Our DFT code strained the relaxed crystal, in r²SCAN."], "in_general": "The cell is strained slightly along each independent direction, its atoms are relaxed, and the elastic constants are read from the stresses, in the ground state's own method and magnetic order. The moduli are Hill's means for a dense polycrystal at 0 K. They say how a perfect crystal gives at first, and nothing of when it yields or breaks. Our DFT code, VASP or ABINIT gives the forces and stresses, and our own scripts fit the constants to them. Outside our DFT code they also relax the atoms, and they correct VASP's stress for its cutoff."}, "notes": ["Our DFT code strained the relaxed crystal, in r²SCAN."], "caution": "Some of these results are doubtful; see the notes after them.", "structure": {"cell": {"a": 7.688, "c": 6.473}, "sites": [["Cs", "2c", "1/3", "2/3", 0.25], ["Mn", "2a", 0, 0, 0], ["Br", "6h", 0.839, 0.678, 0.25]], "relaxed_in": "r²SCAN", "starting_structure": "a measured one from the Crystallography Open Database"}, "values": {"bulk_modulus_in_GPa": 15, "shear_modulus_in_GPa": 7, "Young's_modulus_in_GPa": 18}, "notes_on_the_results": {"notes": ["Elastic constants in GPa (atoms relaxed under strains of about 1%, x along a and y in the plane of a and b, averaged over magnetic domains): C₁₁ = 27.3, C₁₂ = 9.2, C₁₃ = 5.5, C₃₃ = 41.4, C₄₄ = 3.3.", "A polycrystal, by Hill's mean: bulk modulus 15.0 GPa, shear modulus 6.9 GPa, Young's modulus 17.9 GPa, Poisson's ratio 0.30. The crystal is so anisotropic that the mean is only a rough guide, since Reuss's and Voigt's bounds put the shear modulus between 5.6 and 8.2 GPa."]}, "run_times": {"this_calculation": ["Our DFT code, r²SCAN relaxation in a fixed cell for the elastic constants, 7 runs (20 atoms, 36 k-points, spin-polarised): from 37 s (2 steps) to 75 s (4 steps) on 16 vCPUs, summing to 6.6 min."]}}